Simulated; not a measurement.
{"formula": "Y6MgFe2", "space_group": "Immm", "property": "orbital make-up of the electronic states", "method": {"name": "r²SCAN, with Löwdin's projections of the states", "program": "our DFT code", "known_error": "In our tests on 61 crystals, our DFT code and VASP agreed within 0.05 eV on a centre and 1 point on a share nine times in ten, but another choice of orbitals often changes a share by 10 to 60% of itself, and typically moves a centre by 0.1 eV, or by 0.3 for an early metal's d and 0.7 for a metal's p."}, "notes": ["Our DFT code projects the states on free atoms' orbitals, made orthogonal by Löwdin's method, and our own script averages over energy, so counts and shares are approximate.", "A shell's centre is the mean energy of the middle 80% of its filled states, over all its element's atoms, and its marks are the means around their 10% and 90% points. Its count includes its share of the bonds, so a formally empty shell has one too.", "Energies are from the Fermi level, and states are counted down to −12 eV, or −17 for Y 4d. A shell may have gaps between its marks, so its centre is a mean and needn't be a level. Weight in a distant band can pull a mark far out, and the centre too.", "Densities of states are of both spins, and are converged to about 5%, except beside narrow peaks and in dips. Those at the Fermi level are averaged over about 0.1 eV, so beside a steep edge they take in its tail.", "The rest of the states lies in shells that aren't named, such as most elements' outer s, or in no orbital, as between the atoms. Most metals' empty p shells aren't projected on, so their neighbours' counts and shares take in part of that weight.", "The d shell of Y is wide enough to take in part of the neighbours' states, so its weight in the filled states and at the Fermi level can be too high.", "The remaining notes are on the crystal's structure and ground state.", "r²SCAN puts the magnetic metals Cr, Fe and Co too low in energy beside many of their compounds, so one that has been made can seem unstable, most of all where that element is among its competing phases.", "r²SCAN can give a metal moments that are too large, or that the real one lacks, and can choose the wrong order."], "values": {"filled_shells": {"Y 4d": {"electrons_per_atom": 2.2, "centre_eV": -1.19, "lower_mark_eV": -2.8, "upper_mark_eV": -0.2}, "Fe 3d": {"electrons_per_atom": 6.8, "centre_eV": -2.3, "lower_mark_eV": -3.5, "upper_mark_eV": -0.7}}, "states_at_the_fermi_level_per_eV_per_atom": 0.98, "mean_states_per_eV_per_atom_in_ranges_from_the_fermi_level": {"−1.5 to 0 eV": 1.05, "−0.3 to 0 eV": 1.11, "0 to 0.3 eV": 0.88, "0 to 1.5 eV": 1.2}, "shares_at_the_fermi_level_percent": {"Y 4d": 67, "Fe 3d": 13, "the rest": 20}, "states_at_the_fermi_level_per_eV_per_atom_of_its_element": {"Y 4d": 0.98, "Fe 3d": 0.59}}, "structure": {"cell": {"a": 9.675, "b": 9.701, "c": 10.307}, "sites": [["Y", "8l", 0, 0.2093, 0.2313], ["Y", "8m", 0.2965, 0, 0.3111], ["Y", "8n", 0.287, 0.1864, 0], ["Mg", "2a", 0, 0, 0], ["Mg", "2c", 0.5, 0.5, 0], ["Fe", "4g", 0, 0.3786, 0], ["Fe", "4j", 0.5, 0, 0.1081]], "relaxed_in": "r²SCAN", "starting_structure": "a calculated one from the Alexandria database"}, "ground_state": {"method": "r²SCAN", "program": "our DFT code", "energy_above_hull_meV_per_atom": 58, "magnetic_order": "ferromagnetic"}, "notes_on_the_results": {"notes": ["Within 1.5 eV of the Fermi level the density of states, per eV and atom and averaged over about 0.1 eV, is highest (1.62) at +0.90 eV. Within 1.5 eV of the Fermi level it is lowest (0.74) at −1.35 eV."]}, "run_times": {"this_property": ["Our DFT code, r²SCAN single point with density of states (18 atoms, 5×5×5 k-mesh, 10×10×10 k-mesh for the density of states, spin-polarised): 1.8 min on 16 vCPUs (AMD EPYC)."]}}